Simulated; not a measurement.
{"formula": "Sr2NbN3", "space_group": "C2/c", "property": "point defect", "of": {"defect": "V on Nb's site"}, "method": {"name": "r²SCAN supercell at one k-point, searched from several starting structures in PBEsol, relaxed in VASP, given its energies by single points in our DFT code, corrected for its size, and set against HSE06's band edges", "program": "VASP 6.6.1 for the supercells' structures, with our DFT code for their energies, our DFT code for the band edges and the permittivity, and pydefect 0.10.1 for the correction", "known_error": "Twenty-nine levels of Ti to Cu, nearly all in tetrahedral semiconductors, were 0.2 eV from measured ones on average, but both in gaps of over 3.5 eV were 0.8 too high, and localised holes were up to 0.8 eV too deep; formation energies were 0.5 eV off for Schottky and Frenkel pairs, nearly all in halides, and a like calculation of neutral oxygen vacancies was 0.8 eV off. All those tests but the oxygen vacancies' had VASP's energies for the supercells, and not our DFT code's. The cells weren't relaxed again in our DFT code, which would usually change the energies only slightly. A capture's relaxation and emission peak are more sensitive to that."}, "notes": ["Charges from +4 to −2 were calculated, in a supercell of 72 atoms whose images lie 10.6 Å apart. There, at one mean-value k-point, away from Γ, VASP relaxed 33 defect structures with PBEsol, and then, with r²SCAN, the best at each charge that the defect held. A relaxation stops, often at its first step in the second functional, once it is predicted to gain under 4 meV more in the first or 8 meV in the second, and that gain is counted. One that runs out of steps may have up to 50 meV left. The size correction (after Kumagai and Oba) uses a static permittivity of 13.2 to 16.3 by axis.", "Where V has a partly filled d or f shell, its levels are less sure, since r²SCAN misplaces such a shell.", "The remaining notes are on the crystal's structure and ground state.", "The gap in r²SCAN is typically 20 to 30% too narrow, by our tests."], "caution": "The crystal's structure or ground state is in some doubt; see the notes after the results.", "structure": {"cell": {"a": 6.022, "b": 11.237, "c": 12.567, "beta": 92.53}, "sites": [["Sr", "8f", 0.2301, 0.1157, 0.4227], ["Sr", "8f", 0.2414, 0.2017, 0.8578], ["Nb", "8f", 0.2333, 0.4987, 0.3368], ["N", "4e", 0, 0.5874, 0.25], ["N", "4e", 0, 0.998, 0.25], ["N", "8f", 0.1669, 0.338, 0.3749], ["N", "8f", 0.2097, 0.0929, 0.0406]], "relaxed_in": "r²SCAN", "starting_structure": "a calculated one from the Materials Project"}, "values": {"host_band_gap_eV": 3.36, "stable_charges": null, "transition_levels": [{"charges": "+4/+1", "above_valence_band_eV": null, "below_conduction_band_eV": null}, {"charges": "+1/0", "above_valence_band_eV": null, "below_conduction_band_eV": null}, {"charges": "0/-1", "above_valence_band_eV": 3.06, "below_conduction_band_eV": 0.3}], "formation_energy_with_fermi_level_at_valence_band_top_eV": {"+4": null, "+3": null, "+1": -0.03, "0": 0.18, "-1": 3.24, "-2": 7.16}, "formation_energy_with_fermi_level_in_mid_gap_eV": 0.18, "growth_for_these_energies": {"favours_the_defect": "most", "chemical_potentials_from_elements_at_0_K_eV": {"V": -0.72, "Nb": -0.34}, "in_equilibrium_with": ["solid Sr₂VN₃ from the Materials Project"]}, "unpaired_electrons": {"+4": null, "+1": 1, "0": 0, "-1": 1}, "capture_of_a_carrier": {"charge_before": -1, "captures": "hole", "zero_phonon_line_eV": 3.06, "relaxation_energy_eV": 0.4, "mean_phonon_energy_meV": 75, "huang_rhys_factor": null, "classical_barrier_to_nonradiative_capture_eV": null, "emission_peak_if_radiative_eV": 2.66, "emission_width_at_300_K_eV": 0.43}}, "ground_state": {"method": "r²SCAN", "program": "our DFT code", "energy_above_hull_meV_per_atom": 0, "magnetic_order": "none"}, "notes_on_the_results": {"notes": ["Aligned by the mean electrostatic potential, HSE06's valence-band top lies 0.47 eV below r²SCAN's, and its conduction-band bottom 0.20 eV above r²SCAN's, whose gap is 2.68 eV with the supercell's settings. Unless it is said below, a deep level stays put while those edges move, so its depth changes by that edge's shift.", "The formation energies and levels are from single points in our DFT code with r²SCAN, at the same k-point, on the structures that VASP relaxed: the perfect cell's and the defect's at charges of +4, +3, +2, +1, 0, −1 and −2, and also as the trapped hole distorts it. The elements' energies are our DFT code's too, as the chemical potentials are. The structures, the spins, the orbitals that decide which states count and the relaxation that follows a capture are VASP's. So are r²SCAN's own gap and band edges above, and the energy by which the perfect crystal traps a carrier, which therefore compares only roughly with the energies here.", "At the level (+1/0) the hole is localised on and around one N (one with 4 Sr and 1 V neighbours). Its energy is taken from the orbital that it empties, in the distorted cell with that orbital filled, since r²SCAN would spread it out, and moves with the valence-band top from r²SCAN to HSE06. In our tests holes that spread this far over their neighbours came out 0.2 to 0.3 eV too deep in a cell of the usual size.", "At a charge of 0, it has 4 N at 1.77 to 1.89 Å, where Nb had 4 N at 1.89 to 2.01 Å. At a charge of −1, with one unpaired electron and 54% of the atoms' spin on one V, it has 4 N at 1.80 to 1.93 Å, where Nb had 4 N at 1.89 to 2.01 Å. At a charge of +4, it has 5 N at 1.76 to 1.99 Å, where Nb had 4 N at 1.89 to 2.01 Å, and lies 0.6 Å off the site, and one N atom has moved 1.5 Å towards the defect's site, and two N have formed a bond of 1.25 Å. At a charge of +1 the defect has the localised hole. 38% of its orbital is on one N, with 31% in all on two more N nearby. The first N's bond to V, of 1.79 Å, hardly changes, and its 4 bonds to Sr, of 2.64 to 2.87 Å, lengthen by between 0.02 and 0.20 Å.", "At a charge of −1 the defect can capture a hole from the valence-band top, which frees 3.06 eV. The atoms then move, by 1.4 amu^½ Å in mass-weighted distance, and give 0.40 eV to phonons, so the emission peaks at 2.66 eV. Of that relaxation, 0.19 eV is the correction for the cell's size, mostly for the ions' polarisation beyond it. The motion and its forces are only those within the cell. By the forces that set off that motion, the phonons' mean energy is 75 meV. That makes the band 0.41 eV wide at half its height in the cold, and 0.43 eV at 300 K. The classical barrier to capture and the Huang–Rhys factor are too sensitive to the small forces that were left on the initial structure to be given. Any error in HSE06's gap passes into these energies. Stiff modes rule the phonons' mean energy, so a Huang–Rhys factor made from it would be a lower bound. This isn't the light of a transition within V's own d or f shells, which wasn't calculated. In our tests in GaN, this method's emission peaks were 0.15 to 0.9 eV too low.", "With the Fermi level at the valence-band top, the formation energy is 0.86 eV at a charge of +2. By these runs that charge is never stable.", "N₂ is taken as no richer than at 1000 K and 1 bar, and all else is at 0 K. With the Fermi level near enough to the valence-band top, or less than 0.12 eV below the conduction-band bottom, its energy is below zero, so it would form until it had pushed the Fermi level back.", "At a charge of −2, where it isn't stable, the last carriers may be the band's own, which only so small a cell holds near the defect. The size correction reaches 1.8 eV, so the energy at a charge of +4 is less sure. At a charge of +1 the hole is no deeper than so loose a carrier can come out too deep, so it may not be localised at all. By this method, the last electron at a charge of −1 is bound hardly more deeply, if at all, than one that traps itself in the perfect crystal, which gains perhaps 0.20 eV with its self-interaction avoided. So it may belong or pass to the host, and that charge may not be stable. An electron that might trap itself beside it wasn't sought. This V has no valence electron left to give once the defect's charge is 0, so at +4 the further holes are on the host's atoms. Only the nearest neighbours are listed, so longer bonds may be left out. HSE06 often makes so wide a gap too narrow, by a few tenths of an eV or, in the widest, by over 2 eV, so levels may lie further from one edge or both than is given, and one just inside the true gap may be missed. The edges' error also passes into the formation energies of charged states, and of those with a shallow or localised carrier.", "With two or more holes, this defect may have a lower structure than the search found, since the atoms around it can then bond or move in more ways than were tried. So the values that this is likeliest to change aren't given, and the others are for the structures that were found.", "The remaining notes are on the crystal's structure and ground state.", "Learned potentials relaxed some other structures of this formula and put them higher, and DFT didn't calculate them, so one may still be lower."]}, "run_times": {"this_property": ["Our DFT code, r²SCAN single point (24 atoms, 24 k-points): 12 s on 4 vCPUs (AMD EPYC).", "Our DFT code, HSE06 single point with band energies (24 atoms, 24 k-points, bands at 6 k-points): 3.8 min on 16 vCPUs (AMD EPYC).", "Our DFT code, r²SCAN single point with band energies (24 atoms, 50 k-points, bands at 4 k-points): 10 s on 16 vCPUs (AMD EPYC).", "Our DFT code, r²SCAN DFPT Γ-point phonons, permittivity and Born charges with their ground state (24 atoms, 40 k-points, further k-points of its own for the field's response): 2.0 min on 16 vCPUs (AMD EPYC).", "pydefect, finite-size charge corrections, 42 runs: 2 to 11 s each on 4 vCPUs, summing to 2.2 min.", "Our DFT code, r²SCAN single point, 9 runs (72 atoms, 1 k-point): from 23 s to 2.4 min (spin-polarised, charged cell) on 4 vCPUs (Intel Xeon), summing to 11 min.", "Our DFT code, r²SCAN single point with band energies (24 atoms, 50 k-points, bands at 13 k-points): 33 s on 4 vCPUs (Intel Xeon).", "Its runs, timed or not, include those on the perfect crystal, and any on an element, but not those behind its hull of competing phases."]}}